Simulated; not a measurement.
{"formula": "Nb", "space_group": "Im-3m", "property": "the thermal expansion, the Grüneisen parameter, and the volume and bulk modulus when warm", "method": {"name": "quasi-harmonic phonons, starting from the crystal as relaxed in r²SCAN", "program": "The DFT code; the learned potential PET-OMAD; the learned potential PET-MAD; the learned potential PET-OMat", "settings": {"functional": "r2SCAN", "axes": false}, "run_in": "r²SCAN", "by_quantity": ["bulk modulus: r²SCAN, Reuss's bound at 300 K", "Grüneisen parameter, linear thermal expansion: r²SCAN, quasi-harmonic to first order, at 300 K", "heat capacity: r²SCAN, quasi-harmonic to first order, at constant pressure, with the electrons' part, if any, at 300 K", "mean linear thermal expansion: r²SCAN, quasi-harmonic to first order"], "in_general": "Phonons at a few wavevectors are calculated with the crystal pulled and pushed, after relaxing it in the chosen functional. Grüneisen's relation gives the expansion, at the volume of 0 K. Further anharmonicity and magnetic disorder are left out. For 50 simple crystals at 300 K, PBEsol and r²SCAN were typically 5–10% off measurement, and one time in ten a quarter off (Adachi, 2009; Corruccini and Gniewek, 1961; others). The DFT code gives the forces and stresses. Our own scripts take the compliance and the phonons by finite differences, and sum over the modes. Learned potentials, on structures that they relaxed, usually guide the choice of wavevectors and swelling.", "caveats": ["Learned potentials only chose its wavevectors and screened its stability.", "This first-order formula was chosen here over the full quasi-harmonic one because it matched measured expansions better, and this crystal may have been among those compared."]}, "values": {"mean_linear_thermal_expansion_at_300_K_by_r²SCAN_in_10⁻⁶/K": 8.1, "mean_linear_thermal_expansion_from_300_to_1000_K_by_r²SCAN_in_10⁻⁶/K": 8.6, "mean_Grüneisen_parameter_at_300_K_by_r²SCAN": 1.83, "thermal_pressure_coefficient_at_300_K_by_r²SCAN_in_MPa/K": 4.18, "Reuss_bulk_modulus_at_300_K_by_r²SCAN_in_GPa": "169.7 (and 173.6 at 0 K without vibrations)", "heat_capacity_at_constant_pressure_at_300_K_by_r²SCAN_in_J/(K·mol_of_atoms)": 25.3, "volume_at_300_K_with_vibrations_by_r²SCAN_in_Å³_per_atom": "18.15 (and 18.01 without them)", "mean_linear_thermal_expansion_at_300_K_in_the_full_quasi-harmonic_approximation_by_r²SCAN_in_10⁻⁶/K": 8.4, "share_of_the_positive_part_of_the_expansion_at_300_K_that_modes_with_a_negative_Grüneisen_parameter_cancel_by_r²SCAN_in_%": 0}, "structure": {"cell": {"a": 3.302}, "sites": [["Nb", "2a", 0, 0, 0]], "relaxed_in": "r²SCAN", "starting_structure": "a measured one from the Crystallography Open Database"}, "notes_on_the_results": {"notes": ["Thermal expansion, quasi-harmonic to first order, in the DFT code with r²SCAN. The phonons are frozen waves at 8 special wavevectors, in supercells of up to 6 atoms, with the crystal pulled and pushed by up to 0.8%. The wavevectors were chosen by the learned potentials PET-OMAD and PET-MAD, which give 8.3 and 7.1 × 10⁻⁶/K for the mean coefficient, on structures that the potentials relaxed and DFT didn't. In our tests such a set typically missed a denser one's mean coefficient by 1%, and one time in ten by 4%.", "At 300 K the mean linear coefficient is 8.1 × 10⁻⁶/K. The mean coefficient is 5.8 at 100 K, 7.6 at 200 K, 8.3 at 400 K, 8.4 at 500 K, 8.6 at 700 K, 8.9 at 1000 K and 9.1 at 1300 K, and averages 8.6 from 300 to 1000 K. The modes and the stiffness are kept as at 0 K, so a real crystal's coefficient usually rises further when hot.", "At 300 K the coefficient is the mean Grüneisen parameter, 1.83, times the heat capacity, 2.29 J/(K cm³), over three times the bulk modulus, 172.3 GPa by Reuss's bound, all at the volume that zero-point motion gives at 0 K. The first two multiply to the thermal pressure coefficient, by which the pressure rises at fixed volume: 4.18 MPa/K. The full quasi-harmonic approximation, which lets the crystal soften as it swells and here, as a simplification, takes each frequency as a straight line in the strain, gives 8.4 × 10⁻⁶/K, which is no surer.", "The lowest third of the modes, at 99 cm⁻¹ on average, have a Grüneisen parameter of 1.77, and add 2.6 × 10⁻⁶/K to the mean coefficient. For the middle third (144 cm⁻¹) those are 1.65 and 2.3, and for the highest (187 cm⁻¹) 2.17 and 3.0. In our test, a finer set of wavevectors typically moved such a parameter by under 0.1, but by up to 0.4, and a frequency by up to 6%. The electrons add 0.2 × 10⁻⁶/K to the mean coefficient. No mode at these wavevectors has a negative Grüneisen parameter.", "Zero-point motion changes the static crystal's volume by +0.26%, and warming to 300 K by a further +0.53%, which makes 18.15 Å³ per atom. That takes the bulk modulus from the static crystal's 173.6 GPa to 169.7. The heat capacity at 300 K is 24.9 J/(K·mol of atoms) at constant volume, and 25.3 at constant pressure. Of each, 1.0 is the electrons'.", "The calculated modes' frequencies follow, in cm⁻¹ at the volume of 0 K, with each one's Grüneisen parameter under an even pressure in brackets. At q = (1/6, 1/6, 0), which stands for 7.4% of the zone: 38 (2.03), 62 (1.74), 102 (2.08). At N, which stands for 3.7% of the zone: 141 (1.45), 166 (3.57), 174 (0.77). At q = (1/3, 1/6, 1/6), which stands for 14.8% of the zone: 65 (2.68), 100 (1.42), 159 (2.19). At q = (1/2, 1/3, 1/6), which stands for 29.6% of the zone: 129 (1.84), 135 (1.48), 192 (2.49). At q = (1/2, 1/6, 0), which stands for 14.8% of the zone: 118 (1.65), 123 (0.99), 184 (2.02). At q = (2/3, 1/6, 1/6), which stands for 14.8% of the zone: 137 (1.17), 163 (1.75), 191 (2.34). At q = (1/2, 1/2, 1/3), which stands for 7.4% of the zone: 148 (1.84), 152 (1.67), 170 (2.59). At q = (5/6, 1/6, 0), which stands for 7.4% of the zone: 170 (1.33), 206 (1.51), 207 (2.10). Here q is in the reciprocal axes of the conventional cell.", "In DFT the crystal is stable at the wavevectors that were calculated, near the volume that zero-point motion gives it, and hasn't been tested elsewhere. The electrons are smeared by 0.25 eV, which can hide an instability that comes from states near the Fermi level. The crystal is stable throughout the zone in the learned potentials PET-OMAD, PET-MAD and PET-OMat, on structures that the potentials relaxed and DFT didn't. Left out are defects, melting and other changes of phase, and any anharmonicity beyond the modes' shift with strain."], "on_the_method": {"caveats": ["The wavevectors were chosen by the learned potentials PET-OMAD and PET-MAD, which give 8.3 and 7.1 × 10⁻⁶/K for the mean coefficient, on structures that the potentials relaxed and DFT didn't. In our tests such a set typically missed a denser one's mean coefficient by 1%, and one time in ten by 4%.", "For the middle third (144 cm⁻¹) those are 1.65 and 2.3, and for the highest (187 cm⁻¹) 2.17 and 3.0. In our test, a finer set of wavevectors typically moved such a parameter by under 0.1, but by up to 0.4, and a frequency by up to 6%."]}}, "run_times": {"this_calculation": ["The learned potential PET-OMAD, relaxation, and quasi-harmonic phonons in supercells (1-atom unit cell): 24 s on 4 vCPUs (AMD EPYC).", "The learned potential PET-MAD, relaxation, and quasi-harmonic phonons in supercells (1-atom unit cell): 29 s on 4 vCPUs (AMD EPYC).", "The learned potential PET-OMat, relaxation, and quasi-harmonic phonons in supercells (1-atom unit cell): 24 s on 4 vCPUs (AMD EPYC).", "r²SCAN single point, 24 runs: from 2 s (1 atom, 24×24×24 k-mesh) to 37 s (6 atoms, 288 k-points) on 4 vCPUs, summing to 7.5 min.", "Together these used 35 vCPU-minutes."]}}